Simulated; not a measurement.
{"formula": "C6H14Cl4N4", "space_group": "Pnnm", "property": "Bader charges", "method": {"name": "r²SCAN+rVV10, with Bader's analysis of the density", "program": "our DFT code", "known_error": "In our tests on over 100 crystals, our DFT code's and VASP's mean charges of an element differed by 0.01 e in the median, and by about 0.3 e at most, in perchlorates, where our DFT code's match a calculation with all the electrons."}, "notes": ["Sites are numbered by element in the order of the structure's list, and are given only where an element's atoms differ by 0.05 e or more.", "A Bader charge is not an oxidation state: in a salt it's usually smaller, and in an alloy it also counts how the atoms share the space.", "Our own script averages the atoms' charges, and gives any maximum of the density on a bond between two like atoms of a non-metal or metalloid to those atoms.", "The remaining notes are on the crystal's structure and ground state.", "In a crystal of molecules, the gap in r²SCAN+rVV10 was typically 35 to 45% narrower than by G₀W₀ in our tests."], "values": {"mean_charges_e": {"C": 0.26, "H": 0.44, "N": -1.19, "Cl": -0.75}, "charges_of_unlike_sites_e": {"C1": 0.05, "C2": 0.36, "H1": 0.11, "H2": 0.49, "H3": 0.51, "H4": 0.5}, "mean_basin_volumes_Å3": {"C": 9.3, "H": 3.0, "N": 12.9, "Cl": 32.6}}, "structure": {"cell": {"a": 7.956, "b": 9.686, "c": 7.27}, "sites": [["C", "4e", 0, 0, 0.1893], ["C", "8h", 0.1366, 0.0536, 0.0954], ["H", "4e", 0, 0, 0.3381], ["H", "8h", 0.1217, 0.6389, 0.3646], ["H", "8h", 0.1896, 0.5281, 0.1977], ["H", "8h", 0.23, 0.1884, 0.2854], ["N", "8h", 0.2267, 0.6055, 0.2928], ["Cl", "4g", 0.1706, 0.384, 0], ["Cl", "4g", 0.3961, 0.8013, 0]], "relaxed_in": "r²SCAN+rVV10", "starting_structure": "a measured one from the Crystallography Open Database"}, "ground_state": {"method": "r²SCAN+rVV10", "program": "our DFT code", "energy_above_hull_meV_per_atom": 131, "magnetic_order": "none"}, "run_times": {"this_property": ["Our DFT code, r²SCAN+rVV10 single point with Bader charges (56 atoms, 72 k-points): 17 s on 16 vCPUs (AMD EPYC)."]}}